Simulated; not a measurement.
{"formula": "CeGa2Al2", "space_group": "I4/mmm", "property": "Bader charges", "method": {"name": "r²SCAN, with Bader's analysis of the density", "program": "our DFT code", "known_error": "In our tests on over 100 crystals, our DFT code's and VASP's mean charges of an element differed by 0.01 e in the median, and by about 0.3 e at most, in perchlorates, where our DFT code's match a calculation with all the electrons."}, "notes": ["A Bader charge is not an oxidation state: in a salt it's usually smaller, and in an alloy it also counts how the atoms share the space.", "Our own script averages the atoms' charges, and gives any maximum of the density on a bond between two like atoms of a non-metal or metalloid to those atoms.", "The remaining notes are on the crystal's structure and ground state.", "r²SCAN leaves the 4f electron of trivalent Ce at the Fermi level, which can make an insulator a metal. A partly filled 4f shell has several states in r²SCAN, and a calculation can end in one that is up to 0.1 eV per atom above the lowest.", "r²SCAN can give a metal moments that are too large, or that the real one lacks, and can choose the wrong order."], "caution": "Some of these results are doubtful; see the notes after them.", "structure": {"cell": {"a": 4.216, "c": 11.129}, "sites": [["Ce", "2a", 0, 0, 0], ["Ga", "4e", 0, 0, 0.3871], ["Al", "4d", 0, 0.5, 0.25]], "relaxed_in": "r²SCAN", "starting_structure": "a calculated one from the Materials Project"}, "values": {"mean_charges_e": null}, "ground_state": {"method": "r²SCAN", "program": "our DFT code", "energy_above_hull_meV_per_atom": 0, "magnetic_order": "ferromagnetic", "kind_of_order_is_decided_in_this_method": false}, "notes_on_the_results": {"notes": ["A run for this analysis departs from the ground state's: a moment differs by 0.40 μB. So one of the two isn't converged, or they are in different states. For that reason its figures, which follow, don't count as the crystal's values.", "Bader charges, in e, as each element's mean: Ce +1.35, Ga −1.76 and Al +1.08.", "The atoms' regions have mean volumes, in Å³, of: Ce 22.4, Ga 26.0 and Al 12.2.", "The remaining notes are on the crystal's structure and ground state.", "The magnetic order is undecided, since the lowest states are too close to rank with confidence.", "A distortion to a lower symmetry strains the crystal by up to 0.2%, which is averaged out in the structure that is given."]}, "run_times": {"this_property": ["Our DFT code, r²SCAN single point with Bader charges (10 atoms, 480 k-points, spin-polarised): 4.9 min on 16 vCPUs (AMD EPYC)."]}}